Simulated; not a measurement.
{"series": "dissociative adsorption, as the face changes (reaction: Al(CH₃)₃(g) → Al(CH₃)₂* + CH₃*; crystal: 4H-SiC; cover of the other sites: H; site: an atom of a step's edge and a top atom bonded to it)", "what_changes": "the face", "about": "These values are gathered from the members' own records, and the series may have further members that aren't given here. A pair of members is compared in the methods that have both. The methods disagree on it if two put it in opposite orders, each by more than any stated margin, and it's otherwise too close to tell if one is within that margin. Signs are counted likewise. A percentage is null where the mean size is within the margin. Agreement between methods doesn't show that they're right.", "quantities": [{"quantity": "the adsorption energy, in eV", "methods_and_checks": ["Plane-wave PAW DFT on slabs in the DFT code, with no zero-point terms. A learned potential proposed the structures, r²SCAN+rVV10 converged them, and any other method is a single point on those. This sort of step missed our check against measurements. Against 3 measured activation energies of hydrides' and HCl's sticking on Si(001) and Ge(001), with zero-point terms added and the lowest of our mechanisms for each, r²SCAN+rVV10 was off by 0.33 eV on average (98% of their mean size), and too low in each. On the same structures the error was 0.26 eV (77%) in HSE06-D3(BJ), 0.21 eV (62%) in rev-vdW-DF2, 0.19 eV (57%) in RPBE. An apparent activation energy of sticking is only a rough measure of the saddle's energy from the gas. RPBE has no dispersion term, so can put a state that dispersion binds, as it does a large adsorbed molecule, far too high. The methods' agreement is therefore also counted without it."], "members": [{"member": "(000-1) with bilayer steps, at an atom of a step's edge and a top atom bonded to it (bare Si and bare C)", "r²SCAN+rVV10": -1.67, "HSE06-D3(BJ)": -1.81, "rev-vdW-DF2": -1.54, "RPBE": -0.71, "ωB97M-V": -1.73}, {"member": "(0001) with bilayer steps, at an atom of a step's edge and a top atom bonded to it (bare C and bare Si)", "note": "Its own record lists a doubt. A deeper minimum, in which a bond had already parted, isn't counted.", "r²SCAN+rVV10": -0.45, "HSE06-D3(BJ)": -0.61, "rev-vdW-DF2": -0.45, "RPBE": 0.21, "ωB97M-V": -0.54}], "agreement": {"margin": 0.03, "all methods but RPBE": {"on_each_member's_sign": {"agree": 2, "disagree": 0}, "on_each_pair's_order": {"agree": 1, "disagree": 0}}, "all methods": {"on_each_member's_sign": {"agree": 1, "disagree": 1}, "on_each_pair's_order": {"agree": 1, "disagree": 0}}, "HSE06-D3(BJ) against r²SCAN+rVV10": {"on_each_member's_sign": {"agree": 2, "disagree": 0}, "on_each_pair's_order": {"agree": 1, "disagree": 0}, "mean_difference": -0.15, "mean_absolute_difference_as_percent_of_the_mean_size": 14.2, "mean_absolute_difference_in_changes_between_members_as_percent_of_their_mean_size": 1.6}, "rev-vdW-DF2 against r²SCAN+rVV10": {"on_each_member's_sign": {"agree": 2, "disagree": 0}, "on_each_pair's_order": {"agree": 1, "disagree": 0}, "mean_difference": 0.065, "mean_absolute_difference_as_percent_of_the_mean_size": 6.1, "mean_absolute_difference_in_changes_between_members_as_percent_of_their_mean_size": 10.7}, "ωB97M-V against r²SCAN+rVV10": {"on_each_member's_sign": {"agree": 2, "disagree": 0}, "on_each_pair's_order": {"agree": 1, "disagree": 0}, "mean_difference": -0.075, "mean_absolute_difference_as_percent_of_the_mean_size": 7.1, "mean_absolute_difference_in_changes_between_members_as_percent_of_their_mean_size": 2.5}, "RPBE against r²SCAN+rVV10": {"on_each_member's_sign": {"agree": 1, "disagree": 1}, "on_each_pair's_order": {"agree": 1, "disagree": 0}, "mean_difference": 0.81, "mean_absolute_difference_as_percent_of_the_mean_size": 76.4, "mean_absolute_difference_in_changes_between_members_as_percent_of_their_mean_size": 24.6}}}, {"quantity": "the reaction energy, in eV", "methods_and_checks": ["Plane-wave PAW DFT on slabs in the DFT code, with no zero-point terms. A learned potential proposed the structures, r²SCAN+rVV10 converged them, and any other method is a single point on those. This sort of step missed our check against measurements. Against 3 measured activation energies of hydrides' and HCl's sticking on Si(001) and Ge(001), with zero-point terms added and the lowest of our mechanisms for each, r²SCAN+rVV10 was off by 0.33 eV on average (98% of their mean size), and too low in each. On the same structures the error was 0.26 eV (77%) in HSE06-D3(BJ), 0.21 eV (62%) in rev-vdW-DF2, 0.19 eV (57%) in RPBE. An apparent activation energy of sticking is only a rough measure of the saddle's energy from the gas. RPBE has no dispersion term, so can put a state that dispersion binds, as it does a large adsorbed molecule, far too high. The methods' agreement is therefore also counted without it."], "members": [{"member": "(000-1) with bilayer steps, at an atom of a step's edge and a top atom bonded to it (bare Si and bare C)", "r²SCAN+rVV10": -3.28, "HSE06-D3(BJ)": -3.51, "rev-vdW-DF2": -3.08, "RPBE": -2.02, "ωB97M-V": -3.47}, {"member": "(0001) with bilayer steps, at an atom of a step's edge and a top atom bonded to it (bare C and bare Si)", "note": "Its own record lists a doubt. A deeper minimum, in which a bond had already parted, isn't counted.", "r²SCAN+rVV10": -3.49, "HSE06-D3(BJ)": -3.74, "rev-vdW-DF2": -3.27, "RPBE": -2.1, "ωB97M-V": -3.66}], "agreement": {"margin": 0.03, "all methods but RPBE": {"on_each_member's_sign": {"agree": 2, "disagree": 0}, "on_each_pair's_order": {"agree": 1, "disagree": 0}}, "all methods": {"on_each_member's_sign": {"agree": 2, "disagree": 0}, "on_each_pair's_order": {"agree": 1, "disagree": 0}}, "HSE06-D3(BJ) against r²SCAN+rVV10": {"on_each_member's_sign": {"agree": 2, "disagree": 0}, "on_each_pair's_order": {"agree": 1, "disagree": 0}, "mean_difference": -0.24, "mean_absolute_difference_as_percent_of_the_mean_size": 7.1, "mean_absolute_difference_in_changes_between_members_as_percent_of_their_mean_size": 9.5}, "rev-vdW-DF2 against r²SCAN+rVV10": {"on_each_member's_sign": {"agree": 2, "disagree": 0}, "on_each_pair's_order": {"agree": 1, "disagree": 0}, "mean_difference": 0.21, "mean_absolute_difference_as_percent_of_the_mean_size": 6.2, "mean_absolute_difference_in_changes_between_members_as_percent_of_their_mean_size": 9.5}, "ωB97M-V against r²SCAN+rVV10": {"on_each_member's_sign": {"agree": 2, "disagree": 0}, "on_each_pair's_order": {"agree": 1, "disagree": 0}, "mean_difference": -0.18, "mean_absolute_difference_as_percent_of_the_mean_size": 5.3, "mean_absolute_difference_in_changes_between_members_as_percent_of_their_mean_size": 9.5}, "RPBE against r²SCAN+rVV10": {"on_each_member's_sign": {"agree": 2, "disagree": 0}, "on_each_pair's_order": {"agree": 1, "disagree": 0}, "mean_difference": 1.32, "mean_absolute_difference_as_percent_of_the_mean_size": 39.1, "mean_absolute_difference_in_changes_between_members_as_percent_of_their_mean_size": 61.9}}}]}